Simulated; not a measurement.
{"formula": "Cs2NaSmBr6", "space_group": "Fm-3m", "property": "effective masses", "method": {"name": "r²SCAN+rVV10 without spin–orbit coupling or phonons, as the bare bands' conductivity masses, averaged over each edge's carriers at 300 K", "program": "Our DFT code and BoltzTraP2 26.3.1", "known_error": "We have no test with 4f electrons in the core, and in our tests against HSE06 with spin–orbit coupling, r²SCAN's mean masses were 8% off for the electrons of 12 semiconductors and 13% off for the holes of nine, which were mostly too light."}, "notes": ["The distance to the next band is the least at one k-point, among the states within 0.1 eV of the edge.", "Real 4f levels, which are left out, can lie within the gap, and then take the place of a band edge.", "Spin–orbit coupling splits a degenerate valence top, and in our tests on nine cubic crystals made the holes' density-of-states mass 1.8 times lighter.", "The remaining notes are on the crystal's structure and ground state.", "Sm is calculated as trivalent, with its 4f electrons held in the core, so their moment and levels are left out. Its PAW file is pslibrary's, regenerated with an added f projector that was set by agreement with VASP.", "Sm's empty 4f level may really lie below the conduction band, and narrow the gap.", "The gap in r²SCAN+rVV10 is usually too narrow, unless a real 4f level lies inside it."], "values": {"electron_mass_mₑ": 1.6, "electron_density_of_states_mass_mₑ": 3.8, "effective_density_of_conduction_states_at_300_K_per_cm3": 1.9e+20, "conduction_bottom_at": "Γ", "distance_to_the_next_conduction_band_eV": 0.0, "hole_mass_mₑ": 1.9, "hole_density_of_states_mass_mₑ": 7.2, "effective_density_of_valence_states_at_300_K_per_cm3": 4.8e+20, "valence_top_at": "Γ", "distance_to_the_next_valence_band_eV": 0.0}, "structure": {"cell": {"a": 11.309}, "sites": [["Cs", "8c", 0.25, 0.25, 0.25], ["Na", "4a", 0, 0, 0], ["Sm", "4b", 0.5, 0.5, 0.5], ["Br", "24e", 0.2507, 0, 0]], "relaxed_in": "r²SCAN+rVV10", "starting_structure": "a calculated one from the Open Quantum Materials Database"}, "ground_state": {"method": "r²SCAN+rVV10", "program": "our DFT code", "energy_above_hull_meV_per_atom": 0, "magnetic_order_without_4f_moments": "none"}, "notes_on_the_results": {"notes": ["Three bands meet at the conduction bottom, to within 5 meV.", "Three bands meet at the valence top, to within 5 meV."]}, "run_times": {"this_property": ["Our DFT code, r²SCAN+rVV10 single point with band energies, 3 runs (10 atoms, 3×3×3 k-mesh): from 6 s (bands at 1 k-point) to 10 s (bands at 16 k-points) on 4 vCPUs (Intel Xeon), summing to 25 s.", "Our DFT code, r²SCAN+rVV10 single point with band energies, 4 runs (10 atoms, 3×3×3 k-mesh): from 7 s (bands at 76 k-points) to 19 s (bands at 320 k-points) on 16 vCPUs (Intel Xeon), summing to 52 s.", "BoltzTraP2, band interpolation and Boltzmann transport (10 atoms, 9 bands, 256 irreducible k-points): 11 s on 4 vCPUs (AMD EPYC).", "Together these used 16 vCPU-minutes."]}}